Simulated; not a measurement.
{"formula": "Sr10Mg5W3Mo2O30", "space_group": "I4/m", "property": "electric field gradients and quadrupole couplings", "method": {"name": "r²SCAN", "program": "dft", "known_error": "In our tests on 74 crystals, 83 quadrupole couplings of various elements lay typically 10% from the measured ones, and within 25% four times in five, though small ones can be far off."}, "notes": ["The gradients are for atoms at rest. Vzz is the tensor's principal value of largest size. A coupling is the size of eQVzz/h, for the isotope's tabulated quadrupole moment Q (Stone, IAEA, INDC(NDS)-0833, 2021). A site's number counts its element's sites in the structure's order.", "Spin–orbit coupling is left out, which can move the gradients at and beside W. In our tests it moved some heavy elements' by next to nothing, and Bi's in Bi₂Se₃ by over half.", "We haven't compared a gradient at W1 and W2 with measurement, so the known error doesn't cover it.", "The remaining notes are on the crystal's structure and ground state.", "The gap in r²SCAN is typically 20 to 30% too narrow, by our tests."], "structure": {"cell": {"a": 5.566, "c": 39.827}, "sites": [["Sr", "4d", 0, 0.5, 0.25], ["Sr", "8g", 0, 0.5, 0.0501], ["Sr", "8g", 0, 0.5, 0.1504], ["Mg", "2a", 0, 0, 0], ["Mg", "4e", 0, 0, 0.2001], ["Mg", "4e", 0, 0, 0.3999], ["W", "2b", 0, 0, 0.5], ["W", "4e", 0, 0, 0.1001], ["Mo", "4e", 0, 0, 0.2999], ["O", "4e", 0, 0, 0.0519], ["O", "4e", 0, 0, 0.1484], ["O", "4e", 0, 0, 0.2518], ["O", "4e", 0, 0, 0.348], ["O", "4e", 0, 0, 0.4518], ["O", "8h", 0.2235, 0.2947, 0], ["O", "16i", 0.2049, 0.7232, 0.1001], ["O", "16i", 0.2061, 0.7247, 0.2999]], "relaxed_in": "r²SCAN", "starting_structure": "a calculated one from the Materials Project"}, "values": {"sites": {"Sr1": {"Vzz_1e21_V_per_m2": -3.25, "asymmetry": 0.0, "isotope": "87Sr", "quadrupole_coupling_size_MHz": 24.0, "highest_NQR_line_MHz": 4.0}, "Sr2": {"Vzz_1e21_V_per_m2": -3.5, "asymmetry": 0.01, "isotope": "87Sr", "quadrupole_coupling_size_MHz": 25.8, "highest_NQR_line_MHz": 4.3}, "Sr3": {"Vzz_1e21_V_per_m2": -3.39, "asymmetry": 0.04, "isotope": "87Sr", "quadrupole_coupling_size_MHz": 25.0, "highest_NQR_line_MHz": 4.17}, "Mg1": {"Vzz_1e21_V_per_m2": 0.137, "asymmetry": 0.0, "Vzz_axis": "along c (towards a neighbouring O)", "isotope": "25Mg", "quadrupole_coupling_size_MHz": 0.662, "highest_NQR_line_MHz": 0.198}, "Mg2": {"Vzz_1e21_V_per_m2": 0.028, "asymmetry": 0.01, "Vzz_axis": "along c (towards a neighbouring O)", "isotope": "25Mg", "quadrupole_coupling_size_MHz": 0.136, "highest_NQR_line_MHz": 0.041}, "Mg3": {"Vzz_1e21_V_per_m2": 0.12, "asymmetry": 0.0, "Vzz_axis": "along c (towards a neighbouring O)", "isotope": "25Mg", "quadrupole_coupling_size_MHz": 0.578, "highest_NQR_line_MHz": 0.173}, "W1": {"Vzz_1e21_V_per_m2": 2.28, "asymmetry": 0.0}, "W2": {"Vzz_1e21_V_per_m2": 2.39, "asymmetry": 0.0}, "Mo": {"Vzz_1e21_V_per_m2": 0.59, "asymmetry": 0.0, "isotope": "95Mo", "quadrupole_coupling_size_MHz": 0.313, "highest_NQR_line_MHz": 0.094}, "O1": {"Vzz_1e21_V_per_m2": 0.61, "asymmetry": 0.0, "isotope": "17O", "quadrupole_coupling_size_MHz": 0.379, "highest_NQR_line_MHz": 0.114}, "O2": {"Vzz_1e21_V_per_m2": 0.64, "asymmetry": 0.0, "isotope": "17O", "quadrupole_coupling_size_MHz": 0.398, "highest_NQR_line_MHz": 0.119}, "O3": {"Vzz_1e21_V_per_m2": 0.4, "asymmetry": 0.0, "isotope": "17O", "quadrupole_coupling_size_MHz": 0.25, "highest_NQR_line_MHz": 0.075}, "O4": {"Vzz_1e21_V_per_m2": 0.37, "asymmetry": 0.0, "isotope": "17O", "quadrupole_coupling_size_MHz": 0.232, "highest_NQR_line_MHz": 0.07}, "O5": {"Vzz_1e21_V_per_m2": 0.61, "asymmetry": 0.0, "isotope": "17O", "quadrupole_coupling_size_MHz": 0.38, "highest_NQR_line_MHz": 0.114}, "O6": {"Vzz_1e21_V_per_m2": 0.74, "asymmetry": 0.66, "isotope": "17O", "quadrupole_coupling_size_MHz": 0.457, "highest_NQR_line_MHz": 0.128}, "O7": {"Vzz_1e21_V_per_m2": 0.74, "asymmetry": 0.72, "isotope": "17O", "quadrupole_coupling_size_MHz": 0.459, "highest_NQR_line_MHz": 0.127}, "O8": {"Vzz_1e21_V_per_m2": 0.6, "asymmetry": 0.49, "isotope": "17O", "quadrupole_coupling_size_MHz": 0.368, "highest_NQR_line_MHz": 0.106}}}, "ground_state": {"method": "r²SCAN", "program": "dft", "energy_above_hull_meV_per_atom": 0, "magnetic_order": "none"}, "notes_on_the_results": {"notes": ["The remaining notes are on the crystal's structure and ground state.", "The crystal's relaxation began in space group P-1 with 50 atoms in the primitive cell, and ended within 0.03 Å of the higher symmetry of space group I4/m."]}, "run_times": {"this_property": ["r²SCAN single point with electric field gradients (50 atoms, 72 k-points): 48 s on 16 vCPUs (AMD EPYC)."]}}